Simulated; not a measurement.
{"formula": "Ca3In4Al2", "space_group": "C2/m", "property": "Bader charges", "method": {"name": "r²SCAN, with Bader's analysis of the density", "program": "our DFT code", "known_error": "In our tests on over 100 crystals, our DFT code's and VASP's mean charges of an element differed by 0.01 e in the median, and by about 0.3 e at most, in perchlorates, where our DFT code's match a calculation with all the electrons."}, "notes": ["Sites are numbered by element in the order of the structure's list, and are given only where an element's atoms differ by 0.05 e or more.", "A Bader charge is not an oxidation state: in a salt it's usually smaller, and in an alloy it also counts how the atoms share the space.", "Our own script averages the atoms' charges, and gives any maximum of the density on a bond between two like atoms of a non-metal or metalloid to those atoms.", "Electrons between the atoms, as in an electride, count as an atom's unless the density has a maximum there."], "values": {"mean_charges_e": {"Ca": 1.34, "In": -1.04, "Al": 0.07}, "charges_of_unlike_sites_e": {"In1": -1.18, "In2": -0.9}, "mean_basin_volumes_Å3": {"Ca": 15.3, "In": 35.2, "Al": 23.0}}, "structure": {"cell": {"a": 11.462, "b": 4.781, "c": 9.127, "beta": 111.6}, "sites": [["Ca", "2a", 0, 0, 0], ["Ca", "4i", 0.3244, 0, 0.3344], ["In", "4i", 0.0709, 0, 0.4027], ["In", "4i", 0.3122, 0, 0.9769], ["Al", "4i", 0.4152, 0, 0.743]], "relaxed_in": "r²SCAN", "starting_structure": "a calculated one from the Alexandria database"}, "ground_state": {"method": "r²SCAN", "program": "our DFT code", "energy_above_hull_meV_per_atom": 77, "magnetic_order": "none"}, "run_times": {"this_property": ["Our DFT code, r²SCAN single point with Bader charges (9 atoms, 480 k-points): 10 s on 16 vCPUs (AMD EPYC)."]}}